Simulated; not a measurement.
{"formula": "Ba2CaTeO6", "space_group": "Fm-3m", "property": "relaxed structure and formation energy", "method": {"name": "r²SCAN", "program": "our DFT code", "known_error": "On oxides and halides in our tests, it missed measured formation enthalpies by 0.07 eV per atom and volumes by 1% on average. Its competing phases and elements may have used any of our builds. Put on one zero, their energies agreed within 0.13 meV per atom in nine of ten, but about one magnetic run in fifty ended in another state."}, "notes": ["The values with spin–orbit coupling rest on a further run, with no atom moved. All the others leave it out.", "The hull is built from a list of measured and predicted phases of these elements, in the same method. Most of those were relaxed by a learned potential and then loosely by DFT, which in a few left the potential's cell as it was.", "The formation energy is relative to bcc Ba, fcc Ca, trigonal Te and O₂ molecules.", "Our list of phases has no other structure of this formula, so none was compared.", "The gap in r²SCAN is typically 20 to 30% too narrow, by our tests."], "structure": {"cell": {"a": 8.41}, "sites": [["Ba", "8c", 0.25, 0.25, 0.25], ["Ca", "4a", 0, 0, 0], ["Te", "4b", 0.5, 0.5, 0.5], ["O", "24e", 0.2705, 0, 0]], "relaxed_in": "r²SCAN", "before_relaxation": {"source": "a calculated one from the Open Quantum Materials Database", "space_group": "C2/m", "cell": {"a": 10.296, "b": 5.943, "c": 5.96, "beta": 125.29}, "sites": [["Ba", "4i", 0.2498, 0, 0.7488], ["Ca", "2a", 0, 0, 0], ["Te", "2d", 0, 0.5, 0.5], ["O", "4i", 0.2692, 0, 0.2434], ["O", "8j", 0.0133, 0.2686, 0.2829]]}}, "values": {"formation_energy_eV_per_atom": -2.63, "energy_above_hull_meV_per_atom": 0, "cohesive_energy_eV_per_atom": 5.18, "band_gap_eV": 4.17, "gap_is_direct": true, "least_direct_gap_eV": 4.17, "density_g_per_cm3": 6.01, "volume_Å3_per_atom": 14.87, "magnetic_order": "none", "formation_energy_with_spin_orbit_eV_per_atom": -2.623, "band_gap_with_spin_orbit_eV": 4.18, "least_direct_gap_with_spin_orbit_eV": 4.18, "dimensions_of_bonding": 3, "is_polar": false, "nearest_neighbours_Å": {"Te–O": 1.93, "Ca–O": 2.27, "Ba–O": 2.98}, "neighbours": {"Ba": "12 O at 2.98 Å [BaO₁₂ cuboctahedron]", "Ca": "6 O at 2.27 Å [CaO₆ octahedron]", "Te": "6 O at 1.93 Å [TeO₆ octahedron]", "O": "1 Te at 1.93 Å, 1 Ca at 2.27 Å and 4 Ba at 2.98 Å"}, "shortest_distances_of_other_pairs_Å": {"Ba–Ca": 3.64}, "lowest_mixture_of_other_formulas": [{"formula": "Ba3TeO6", "space_group": "P-1", "share_of_atoms": 0.667, "formation_energy_eV_per_atom": -2.497, "structure_is_by_analogy": true}, {"formula": "Ca3TeO6", "space_group": "P2_1/c", "share_of_atoms": 0.333, "formation_energy_eV_per_atom": -2.618, "structure_is_from": "the Materials Project"}], "energy_above_that_mixture_meV_per_atom": -93}, "measured": ["The measured highest Raman-active phonon that isn't an LO mode is 748 cm⁻¹, by Raman scattering (Liegeois-Duyckaerts and Tarte, Spectrochimica Acta Part A, 1974).", "Measured: density 6.04 g/cm³ (perovskite-type, X-ray density)."], "repeats": [{"of": "relaxation and ground state", "report": ["VASP relaxed Ba₂CaTeO₆ again in r²SCAN, from our DFT code's structure but with its own starting spins, with VASP's own PAW files and energies of the elements. Our DFT code's values are in brackets.", "It has space group Fm-3m, with a = 8.403 Å (8.410 Å), and no atom shifted by more than 0.002 Å within the cell.", "Formation energy: −2.649 eV per atom (−2.630).", "Volume: 14.83 Å³ per atom (14.87).", "Gap: 4.20 eV (4.17)."], "run_times": {"this_calculation": ["The learned potential PET-OMat, finite-difference Hessian to precondition DFT's relaxation (10 atoms): 8 s on 4 vCPUs (Intel Xeon)."]}}], "notes_on_the_results": {"notes": ["DFT reaches this structure both by itself and after a learned potential has taken the relaxation's first steps. No distortion of lower symmetry was looked for, except any that an order of spins or orbitals brings, so the crystal may be unstable against one.", "The crystal's relaxation began in space group C2/m with 10 atoms in the primitive cell, and ended within 0.03 Å of the higher symmetry of space group Fm-3m.", "Through its 12 O, Ba shares faces with 6 Ba, 4 Ca and 4 Te, and corners with 12 Ba. Through its 6 O, Ca shares faces with 8 Ba, and corners with 6 Te. Through its 6 O, Te shares faces with 8 Ba, and corners with 6 Ca.", "The relaxed crystal is itself among the listed phases, one from the Materials Project, and the Materials Project or the COD lists a sample in that entry's space group, which needn't be the relaxed crystal's.", "No moments survive from a start with parallel spins.", "The band gap is direct, at Γ."]}, "run_times": {"relaxation_and_ground_state": ["The learned potential PET-MAD, first guess at the structure, which DFT may not use (10 atoms): 11 s on 4 vCPUs (AMD EPYC).", "Our DFT code, r²SCAN single point, 3 runs (10 atoms): from 9 s (48 k-points) to 16 s (4×4×4 k-mesh, spin-polarised) on 4 vCPUs (AMD EPYC), summing to 36 s.", "Our DFT code, r²SCAN relaxation, 3 runs (10 atoms): from 13 s (48 k-points, 3 steps) to 17 s (4×4×4 k-mesh, 7 steps) on 4 vCPUs (AMD EPYC), summing to 47 s.", "Our DFT code, r²SCAN relaxation (10 atoms, 294 k-points, 2 steps): 15 s on 16 vCPUs (AMD EPYC).", "Our DFT code, r²SCAN single point with band energies, 2 runs (10 atoms, 4×4×4 k-mesh): 7 s (bands at 5 k-points) and 25 s (bands at 134 k-points) on 4 vCPUs (AMD EPYC).", "Our DFT code, r²SCAN+SOC single point with band energies (10 atoms, 48 k-points, bands at 9 k-points): 7 s on 16 vCPUs (AMD EPYC).", "Together these used 14 vCPU-minutes."]}}